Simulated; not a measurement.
{"formula": "Rh2AuGe4", "space_group": "R-3m", "property": "Mössbauer parameters", "of": {"nucleus": "197Au"}, "method": {"name": "r²SCAN", "program": "dft", "known_error": "Those of linear gold(I) were 11 to 38% too small, and those of square-planar gold(III) up to 1.9 mm/s off, most of all where the measured one is near zero."}, "notes": ["Spin–orbit coupling is left out, which can move the gradients at and beside Au. In our tests it moved some heavy elements' by next to nothing, and Bi's in Bi₂Se₃ by over half.", "The line was fitted to shifts from −1.47 to +2.45 mm/s, so one outside that range may be further off."], "structure": {"cell": {"a": 3.927, "c": 27.149}, "sites": [["Rh", "6c", 0, 0, 0.1003], ["Au", "3a", 0, 0, 0], ["Ge", "6c", 0, 0, 0.195], ["Ge", "6c", 0, 0, 0.3893]], "relaxed_in": "r²SCAN", "starting_structure": "a calculated one from the Open Quantum Materials Database"}, "values": {"sites": {"Au": {"isomer_shift_mm_per_s": null, "quadrupole_splitting_mm_per_s": -2.69, "Vzz_1e21_V_per_m2": -25.3, "asymmetry": 0, "Vzz_axis": "along c (towards a neighbouring Rh)"}}}, "ground_state": {"method": "r²SCAN", "program": "dft", "energy_above_hull_meV_per_atom": 93, "magnetic_order": "none"}, "notes_on_the_results": {"notes": ["The parameters are for atoms at rest. Velocities are for the γ ray of 77.3 keV. The splitting has the sign of eQVzz, for the ground level's tabulated quadrupole moment Q of +547 mb (Stone, IAEA, INDC(NDS)-0833, 2021).", "At Au the isomer shift comes out as +2.63 mm/s.", "By Löwdin's projections in the DFT code, Au's d orbitals hold 9.53 electrons, and dxy + dx²−y² − (dxz + dyz)/2 − dz² is +0.03, with z along the axis of Vzz. These counts move charge from anions to cations, so they compare only between sites with like neighbours, and to about 0.03 electron. A positive imbalance makes Vzz more positive, but uneven p orbitals, which aren't counted, often outweigh it.", "The isomer shift is against a source in Pt, from the density at the nucleus by a straight line that is fitted to the measured shifts of 12 sites. It misses those by nearly a fifth of their range, so the shift isn't given as a value."]}, "run_times": {"this_property": ["r²SCAN single point with electric field gradients (7 atoms, 3,888 k-points): 1.8 min on 4 vCPUs (Intel Xeon).", "r²SCAN single point with electric field gradients on a coarser k-mesh as a check (7 atoms, 2,000 k-points): 39 s on 4 vCPUs (Intel Xeon).", "r²SCAN single point (7 atoms, 784 k-points): 15 s on 4 vCPUs (AMD EPYC).", "Together these used 11 vCPU-minutes."]}}